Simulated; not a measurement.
{"formula": "K2TlAcO4", "space_group": "P2/m", "property": "orbital make-up of the electronic states", "method": {"name": "r²SCAN, with Löwdin's projections of the states", "program": "our DFT code", "known_error": "In our tests on 61 crystals, our DFT code and VASP agreed within 0.05 eV on a centre and 1 point on a share nine times in ten, but another choice of orbitals often changes a share by 10 to 60% of itself, and typically moves a centre by 0.1 eV, or by 0.3 for an early metal's d and 0.7 for a metal's p."}, "notes": ["Our DFT code projects the states on free atoms' orbitals, made orthogonal by Löwdin's method, and our own script averages over energy, so counts and shares are approximate.", "A shell's centre is the mean energy of the middle 80% of its filled states, over all its element's atoms, and its marks are the means around their 10% and 90% points. Its count includes its share of the bonds, so a formally empty shell has one too.", "What a shell has below the lowest energy that is counted, as in the 2s bands of N, O and F, is left out, so its count can be short.", "Energies are from the valence-band top, and states are counted down to −12 eV, or −17 for K 3p and Tl 6s. A shell may have gaps between its marks, so its centre is a mean and needn't be a level. Weight in a distant band can pull a mark far out, and the centre too.", "The shares of the highest filled and the lowest empty state are means over any states that are degenerate with them. Those within 0.3 eV can differ, since a flatter band nearby can outweigh that state.", "The d shell of Ac is wide enough to take in part of the neighbours' states, so its weight in the filled states can be too high.", "The f shell of Ac is empty in the free atom, so its count is mixed in from other states, and its weight in the filled states depends much on the projection.", "These states are calculated without spin–orbit coupling, which would split Tl 6p.", "The remaining notes are on the crystal's structure and ground state.", "With spin–orbit coupling a gap in r²SCAN is usually too narrow, so it needn't be nearer the real one than the gap without."], "caution": "Some of these results are doubtful; see the notes after them.", "structure": {"cell": {"a": 6.168, "b": 3.701, "c": 6.633, "beta": 108.88}, "sites": [["K", "1a", 0, 0, 0], ["K", "1e", 0.5, 0.5, 0], ["Tl", "1f", 0, 0.5, 0.5], ["Ac", "1g", 0.5, 0, 0.5], ["O", "2m", 0.2181, 0, 0.7024], ["O", "2n", 0.2516, 0.5, 0.2974]], "relaxed_in": "r²SCAN", "starting_structure": "a calculated one from the Alexandria database"}, "values": {"filled_shells": {"K 3p": {"electrons_per_atom": 5.9, "centre_eV": -12.55, "lower_mark_eV": -13.1, "upper_mark_eV": -11.8}, "Tl 6s": {"electrons_per_atom": 0.9, "centre_eV": -4.98, "lower_mark_eV": -5.3, "upper_mark_eV": -4.7}, "Tl 6p": {"electrons_per_atom": 0.7, "centre_eV": -2.17, "lower_mark_eV": -2.7, "upper_mark_eV": -1.3}, "Ac 6d": {"electrons_per_atom": 1.1, "centre_eV": -2.09, "lower_mark_eV": -4.9, "upper_mark_eV": -0.8}, "Ac 5f": {"electrons_per_atom": 0.5, "centre_eV": -1.56, "lower_mark_eV": -6.0, "upper_mark_eV": -0.4}, "O 2p": {"electrons_per_atom": 4.9, "centre_eV": -1.25, "lower_mark_eV": -3.0, "upper_mark_eV": -0.3}}, "shares_within_0.3_eV_of_the_valence_band_top_percent": {"O 2p": 89, "Ac 5f": 1, "Ac 6d": 1, "the rest": 9}, "shares_within_0.3_eV_of_the_conduction_band_bottom_percent": {"O 2p": 28, "Tl 6s": 26, "Ac 6d": 6, "the rest": 40}, "shares_of_the_highest_filled_state_percent": {"O 2p": 90, "Ac 5f": 2, "the rest": 8}, "shares_of_the_lowest_empty_state_percent": {"Tl 6s": 25, "O 2p": 23, "Ac 6d": 7, "the rest": 45}}, "ground_state": {"method": "r²SCAN", "program": "our DFT code", "energy_above_hull_meV_per_atom": 62, "magnetic_order": "none"}, "notes_on_the_results": {"notes": ["The highest energy at which K 3p holds most of the states is −11.91 eV, with no empty range between that and the next filled states.", "The rest of the states lies in shells that aren't named, such as most elements' outer s, or in no orbital, as between the atoms. At the conduction-band bottom it is so large that the named shells are a poor description. Most metals' empty p shells aren't projected on, so their neighbours' counts and shares take in part of that weight.", "The remaining notes are on the crystal's structure and ground state.", "At its size, the gap in r²SCAN is typically 20 to 40% too narrow, by our tests, and can be under half the real one."]}, "run_times": {"this_property": ["Our DFT code, r²SCAN single point with density of states (8 atoms, 140 k-points, 1,350-point k-mesh for the density of states): 29 s on 16 vCPUs (Intel Xeon)."]}}